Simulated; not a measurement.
{"formula": "YScAu6", "space_group": "Pmm2", "property": "Bader charges", "method": {"name": "r²SCAN, with Bader's analysis of the density", "program": "our DFT code", "known_error": "In our tests on over 100 crystals, our DFT code's and VASP's mean charges of an element differed by 0.01 e in the median, and by about 0.3 e at most, in perchlorates, where our DFT code's match a calculation with all the electrons."}, "notes": ["Sites are numbered by element in the order of the structure's list, and are given only where an element's atoms differ by 0.05 e or more.", "A Bader charge is not an oxidation state: in a salt it's usually smaller, and in an alloy it also counts how the atoms share the space.", "Our own script averages the atoms' charges, and gives any maximum of the density on a bond between two like atoms of a non-metal or metalloid to those atoms.", "Electrons between the atoms, as in an electride, count as an atom's unless the density has a maximum there.", "The values leave out spin–orbit coupling."], "values": {"mean_charges_e": {"Y": 1.85, "Sc": 1.73, "Au": -0.6}, "charges_of_unlike_sites_e": {"Au1": -0.56, "Au2": -0.59, "Au3": -0.6, "Au4": -0.61}, "mean_basin_volumes_Å3": {"Y": 13.5, "Sc": 10.5, "Au": 21.2}}, "structure": {"cell": {"a": 4.92, "b": 6.085, "c": 5.051}, "sites": [["Y", "1a", 0, 0, 0], ["Sc", "1d", 0.5, 0.5, 0.3133], ["Au", "1b", 0, 0.5, 0.0024], ["Au", "1c", 0.5, 0, 0.3328], ["Au", "2g", 0, 0.2637, 0.4958], ["Au", "2h", 0.5, 0.2559, 0.8218]], "relaxed_in": "r²SCAN", "starting_structure": "a calculated one from the Open Quantum Materials Database"}, "ground_state": {"method": "r²SCAN", "program": "our DFT code", "energy_above_hull_meV_per_atom": 13, "magnetic_order": "none"}, "run_times": {"this_property": ["Our DFT code, r²SCAN single point with Bader charges (8 atoms, 588 k-points): 52 s on 4 vCPUs (AMD EPYC)."]}}